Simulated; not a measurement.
{"formula": "CuSbS2", "space_group": "Pnma", "property": "effective masses", "method": {"name": "r²SCAN+rVV10 without spin–orbit coupling or phonons, as the bare bands' conductivity masses, averaged over each edge's carriers at 300 K", "program": "The DFT code and BoltzTraP2 26.3.1", "known_error": "In our tests against HSE06 with spin–orbit coupling, r²SCAN's mean masses were 8% off for the electrons of 12 semiconductors and 13% off for the holes of nine, which were mostly too light."}, "notes": ["The layers lie in the bc plane.", "A carrier's mass is the harmonic mean over directions.", "The distance to the next band is the least at one k-point, among the states within 0.1 eV of the edge.", "Spin–orbit coupling on its heavy atoms can change the masses markedly.", "Coordinates of k are in the reciprocal axes of the conventional cell.", "The remaining notes are on the crystal's structure and ground state.", "A crystal with this formula and space group has been made, but this one began from another, predicted structure, and needn't have the same arrangement of atoms.", "r²SCAN+rVV10 puts Cu's and Ag's filled d levels too high, so such a compound's gap is typically 0.6 to 1.1 eV too narrow, and can close."], "values": {"electron_mass_mₑ": 0.54, "electron_masses_by_direction_mₑ": {"along b": 0.25, "along a": 0.94, "along c": 2.3}, "electron_mass_within_layers_mₑ": 0.45, "electron_density_of_states_mass_mₑ": 1.5, "effective_density_of_conduction_states_at_300_K_per_cm3": 4.7e+19, "conduction_bottom_at": "Γ", "distance_to_the_next_conduction_band_eV": 0.0, "hole_mass_mₑ": 1.3, "hole_masses_by_direction_mₑ": {"along a": 1.3, "along c": 1.3, "along b": 1.4}, "hole_mass_within_layers_mₑ": 1.3, "hole_density_of_states_mass_mₑ": 1.8, "effective_density_of_valence_states_at_300_K_per_cm3": 6.3e+19, "valence_top_at": "near k = (0.32, 0, 0)", "distance_to_the_next_valence_band_eV": 0.0}, "structure": {"cell": {"a": 14.874, "b": 3.859, "c": 6.198}, "sites": [["Cu", "4c", 0.0408, 0.25, 0.0852], ["Sb", "4c", 0.37, 0.25, 0.9823], ["S", "4c", 0.0196, 0.25, 0.7254], ["S", "4c", 0.1822, 0.25, 0.2279]], "relaxed_in": "r²SCAN+rVV10", "starting_structure": "a calculated one from the Alexandria database"}, "ground_state": {"method": "r²SCAN+rVV10", "program": "dft", "energy_above_hull_meV_per_atom": 99, "magnetic_order": "none"}, "notes_on_the_results": {"notes": ["The remaining notes are on the crystal's structure and ground state.", "Another structure of this formula, a measured one (COD 9009503) in space group Pnma too but with its atoms arranged differently, lies 97 meV per atom below the crystal."]}, "run_times": {"this_property": ["r²SCAN+rVV10 single point with band energies, 6 runs (16 atoms, 24 k-points): from 9 s (bands at 36 k-points) to 41 s (bands at 320 k-points) on 16 vCPUs (AMD EPYC), summing to 2.7 min.", "BoltzTraP2, band interpolation and Boltzmann transport (16 atoms, 7 bands, 697 irreducible k-points): 16 s on 4 vCPUs (AMD EPYC).", "Together these used 44 vCPU-minutes."]}}